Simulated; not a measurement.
{"formula": "RbGe2Cl5", "space_group": "Cmcm", "property": "effective masses", "method": {"name": "r²SCAN+rVV10 without spin–orbit coupling or phonons, as the bare bands' conductivity masses, averaged over each edge's carriers at 300 K", "program": "The DFT code and BoltzTraP2 26.3.1", "known_error": "In our tests against HSE06 with spin–orbit coupling, r²SCAN's mean masses were 8% off for the electrons of 12 semiconductors and 13% off for the holes of nine, which were mostly too light."}, "notes": ["The layers lie in the ab plane.", "A carrier's mass is the harmonic mean over directions.", "The distance to the next band is the least at one k-point, among the states within 0.1 eV of the edge.", "Coordinates of k are in the reciprocal axes of the conventional cell.", "The remaining notes are on the crystal's structure and ground state.", "The gap of a halide in r²SCAN+rVV10 is typically 25 to 35% too narrow, by our tests."], "values": {"electron_mass_mₑ": 0.29, "electron_masses_by_direction_mₑ": {"along a": 0.1, "along c": 2.0, "along b": 4.6}, "electron_mass_within_layers_mₑ": 0.2, "electron_density_of_states_mass_mₑ": 1.3, "effective_density_of_conduction_states_at_300_K_per_cm3": 3.9e+19, "conduction_bottom_at": "near k = (0.5, 0, 0)", "distance_to_the_next_conduction_band_eV": 0.0, "hole_mass_mₑ": 0.54, "hole_masses_by_direction_mₑ": {"along a": 0.19, "along c": 5.2, "along b": 46}, "hole_mass_within_layers_mₑ": 0.37, "hole_density_of_states_mass_mₑ": 3.2, "effective_density_of_valence_states_at_300_K_per_cm3": 1.4e+20, "valence_top_at": "zone-boundary point k = (0.5, 0.5, 0)", "distance_to_the_next_valence_band_eV": 0.0}, "structure": {"cell": {"a": 5.257, "b": 11.704, "c": 14.262}, "sites": [["Rb", "4c", 0, 0.0241, 0.25], ["Ge", "8f", 0, 0.3593, 0.0709], ["Cl", "4c", 0, 0.3116, 0.25], ["Cl", "8f", 0, 0.1414, 0.5637], ["Cl", "8f", 0, 0.4427, 0.6111]], "relaxed_in": "r²SCAN+rVV10", "starting_structure": "a calculated one from the Alexandria database"}, "ground_state": {"method": "r²SCAN+rVV10", "program": "dft", "energy_above_hull_meV_per_atom": 53, "magnetic_order": "none"}, "run_times": {"this_property": ["r²SCAN+rVV10 single point with band energies, 6 runs (16 atoms, 24 k-points): from 8 s (bands at 35 k-points) to 44 s (bands at 260 k-points) on 16 vCPUs, summing to 2.6 min.", "BoltzTraP2, band interpolation and Boltzmann transport (16 atoms, 6 bands, 632 irreducible k-points): 11 s on 4 vCPUs (Intel Xeon).", "Together these used 43 vCPU-minutes."]}}